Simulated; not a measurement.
{"step": "HCOOH* → CHOH* + O*", "covered_by": "hfac*, 2 in the cell, or 1.3 a nm²", "abbreviations": {"hfac": "hexafluoroacetylacetonate, C5HO2F6"}, "face": "Ru(0001)", "about": "Part of a network of reactions for the thermal atomic layer deposition of Ru on itself. The slab was cut from the crystal at rev-vdW-DF2's lattice (a = 2.711, c = 4.276 Å), and is 6.4 Å thick, with its lowest 50% of atoms held. In rev-vdW-DF2's tests of this slab with Cl, CO and an adatom, a finer k-mesh than the energies' moved an energy of adsorption by up to 0.01 eV (0.5%), a wider cell (where the site was the same) by 0.01 eV (0.6%), and more held layers by 0.07 eV (3.3%), where the percentages are of those energies' mean size.", "method": "Plane-wave PAW DFT in our DFT code. rev-vdW-DF2 made the structures and vibrations, from starts that learned potentials proposed, and r²SCAN+rVV10, optB88-vdW and RPBE are single points on those structures. optB88-vdW is close kin to rev-vdW-DF2, so their agreement shows little. RPBE has no dispersion, so it binds large fragments too weakly, to the slab and to each other. A star marks what is adsorbed. Energies are electronic, with no zero-point energy unless they say so. PET-MAD ran with D3 dispersion. The slab is Ru100, with its lowest 50 atoms held, in a cell of 1.59 nm² by 25 Å, with a dipole correction. Its k-mesh is 2×2 shifted for structures and 3×3 shifted for energies, which are extrapolated from a Gaussian smearing of 0.2 eV. Each energy had a search for lower electronic states. rev-vdW-DF2's also tested for a magnet, and the other methods have spin only where it found one. In a bond or a structure the slab's atoms are marked (s) and the layer's (l), and z is from the slab's highest atom under the layer alone. Atoms count as bonded within 1.22 times the sum of their covalent radii plus 0.1 Å, and hollows of different stacking aren't told apart. Wavenumbers are with the slab held still, so by the reduced mass the stretch of a bond to one of its atoms is too low, by up to about half where that atom is much the lighter. The layer is held still too, so the stretch of a heavy atom's bond to one of its light atoms can be several times too low. The layer's copies are spectators, and whatever the equation names is added to them. Every structure has that same count, which stay whole on the slab but are arranged anew, and its energy is taken against the layer alone, as its own search arranged it, which needn't be the lowest way. What is added can squeeze the spectators into the rest of a small cell, which can cost more than on a wide face at this coverage. Only a metal atom that is added, bare or in a complex, may bond to spectators, and not if one of its ligands is their like. Any other bond to one counts as another species, and so as another step. Whether such a layer would form, or last at a process's temperature, isn't tested here. Each reactant and product is at its lowest found, in a cell of its own with the whole layer.", "the_layer_alone_in_rev-vdW-DF2": {"copies_by_their_bonds": {"C to 1 Ru (×2); C to 2 Ru; O to 2 Ru (×2)": 2}}, "search": "The learned potential PET-MAD began 18 scans and 40 guesses with the bonds half made, tried tops in 64 further arrangements of the spectators, and refined the lowest. DFT tried 3 of its lowest paths, and a lower one may exist. Moves between sites, of the spectators too, are taken to be faster than the step.", "known_errors": ["Against 15 barriers of small molecules on Ru, Rh, Ir and NiAl, derived from measurements (three are those of functionals that match molecular beams, one of them RPBE), the mean absolute error was 0.41 eV (46% of the mean size) in rev-vdW-DF2, 0.50 (55%) in r²SCAN+rVV10, 0.35 (39%) in optB88-vdW and 0.16 (18%) in RPBE. On average rev-vdW-DF2 put the 7 from the gas 0.56 eV (77%) too low, the 5 splittings on the surface 0.29 eV (31%) too low and the 3 recombinations 0.28 eV (22%) too high. In rev-vdW-DF2, 29 differences between them of over 0.2 eV (0.87 on average) were 58% off, and 86% had the right sign. So rev-vdW-DF2 missed our pass mark (0.2 eV and 25%, with differences under 50% off and 85% right in sign). RPBE met it. Trends between faces are barely tested. No measured case had a halogen, a precursor or a large ligand, or was on Mo or a silicide.", "That check is of clean faces. Among spectators only two values were checked, water's binding among O on Ru and CO's barrier to burning among O on Rh (with 0.44 of a layer, against the measured 0.5), and the mean absolute error was 0.18 eV (20% of the mean size) in rev-vdW-DF2, 0.33 (37%) in r²SCAN+rVV10, 0.18 (21%) in optB88-vdW and 0.27 (30%) in RPBE. These are too few for a pass.", "A lower arrangement may exist. A fragment that is no step's reactant has seldom had such a start.", "Of 161 random states and tops on covered faces, a search twice as long from another seed found one lower by over 0.1 eV for 29 (18%), by 1.12 eV at most, and only a higher one for 25. It found one for 1 of the 2 that had none.", "In 14 random cases with no spin in the narrower cells, VASP's r²SCAN+rVV10 gave the saddles' heights over their two ends within 0.008 eV of this program's on average (1.0% of their mean size), and 0.04 eV at worst."], "outcome": "The top is a saddle that was converged on DFT's forces, with a negative curvature along its mode. DFT relaxations from its two sides gave the structures before and after it. Those could stop at 0.05 eV/Å, so either may be a shelf and no true minimum.", "top_above_the_reactants_eV": {"covered": {"rev-vdW-DF2": 0.93, "r²SCAN+rVV10": 1.06, "optB88-vdW": 0.96, "RPBE": 1.08, "range": "0.15 eV, 15% of their mean size (0.13 eV without RPBE)"}, "clean": {"rev-vdW-DF2": 0.59, "r²SCAN+rVV10": 0.55, "optB88-vdW": 0.63, "RPBE": 0.9}}, "top_above_the_free_molecule_eV": {"covered": {"rev-vdW-DF2": -0.21, "r²SCAN+rVV10": -0.29, "optB88-vdW": -0.26, "RPBE": 0.79, "range": "1.08 eV, 279% of their mean size (0.08 eV without RPBE)", "signs": "differ, but only by RPBE's"}, "clean": {"rev-vdW-DF2": -0.25, "r²SCAN+rVV10": -0.47, "optB88-vdW": -0.23, "RPBE": 0.72}}, "top_above_the_products_eV": {"covered": {"rev-vdW-DF2": 1.49, "r²SCAN+rVV10": 1.69, "optB88-vdW": 1.42, "RPBE": 1.27, "range": "0.42 eV, 29% of their mean size (0.27 eV without RPBE)"}}, "reaction_energy_eV": {"covered": {"rev-vdW-DF2": -0.56, "r²SCAN+rVV10": -0.63, "optB88-vdW": -0.46, "RPBE": -0.2, "range": "0.43 eV, 93% of their mean size (0.17 eV without RPBE)", "signs": "agree"}}, "rise_of_the_top_from_the_clean_face_eV": {"rev-vdW-DF2": 0.05, "r²SCAN+rVV10": 0.18, "optB88-vdW": -0.03, "RPBE": 0.07, "range": "0.21 eV, of values near zero (0.21 eV without RPBE)", "signs": "too near zero to tell"}, "rates": {"about": "By transition-state theory, at kT/h over the highest in free energy of the top and the two sides, with no tunnelling, diffusion or count of equivalent paths. Where two fragments meet, a constant is per site, and is to be multiplied by both coverages. The adsorbate's atoms vibrate harmonically on a rigid slab, with imaginary modes and those under 50 cm⁻¹ raised to that, which understates the entropy of what is loosely bound. They leave out the layer's own vibrations and the entropy of its arrangements.", "°C": [200, 300, 400], "forward": {"rev-vdW-DF2_zero_point_change_to_the_top_eV": -0.06, "rev-vdW-DF2_prefactor_over_the_top_at_300_°C_per_s": "7.6e+11", "log10_rate_constant_per_s": {"rev-vdW-DF2": [2.6, 4.2, 5.4], "r²SCAN+rVV10": [1.2, 3.1, 4.4], "optB88-vdW": [2.3, 4.0, 5.2], "RPBE": [1.1, 3.0, 4.3], "range": [1.5, 1.2, 1.1], "range_without_RPBE": [1.4, 1.1, 1.0]}}, "backward": {"rev-vdW-DF2_zero_point_change_to_the_top_eV": 0.01, "rev-vdW-DF2_prefactor_over_the_top_at_300_°C_per_s": "9.8e+12", "log10_rate_constant_per_s": {"rev-vdW-DF2": [-3.1, -0.2, 1.7], "r²SCAN+rVV10": [-5.2, -2.0, 0.2], "optB88-vdW": [-2.3, 0.4, 2.3], "RPBE": [-0.7, 1.7, 3.4], "range": [4.5, 3.7, 3.2], "range_without_RPBE": [2.9, 2.4, 2.1]}}, "from_the_gas": {"about": "Of an ideal gas that is trapped at every collision, and then either leaves or takes this step, on 15 sites a nm². It assumes a free way to where the path begins, which may be a ready hole in the layer, so the real chance may be orders of magnitude lower.", "collisions_per_site_and_s_at_10_Pa": [12000.0, 11000.0, 10000.0], "log10_chance_per_collision_if_the_way_in_is_free": {"rev-vdW-DF2": [-2.9, -3.2, -3.4], "r²SCAN+rVV10": [-2.1, -2.5, -2.8], "optB88-vdW": [-2.3, -2.7, -3.0], "RPBE": [-13.5, -12.0, -10.9], "range": [11.4, 9.5, 8.1], "range_without_RPBE": [0.8, 0.7, 0.6]}}}, "in_rev-vdW-DF2": {"apart": {"HCOOH*": "O to 1 Ru", "CHOH*": "C to 2 Ru; O to 1 Ru", "O*": "O to 3 Ru"}, "along_the_path": {"before": {"eV_against_the_top_on_the_structures_mesh": -0.78, "parting_O1–C2_Å": 1.25, "bonded": "O to 1 Ru"}, "top": {"eV_against_the_top_on_the_structures_mesh": 0.0, "parting_O1–C2_Å": 1.83, "bonded": "O to 3 Ru; C to 1 Ru"}, "after": {"eV_against_the_top_on_the_structures_mesh": -0.7, "parting_O1–C2_Å": 2.87, "bonded": "O to 3 Ru; C to 3 Ru; H to 1 Ru"}}, "at_the_top": {"bonds_to_the_slab_Å": {"O1–Ru(s)": [2.06, 2.12, 2.14], "C2–Ru(s)": [2.05]}, "own_bonds_Å": {"C2–H3": 1.1, "C2–O4": 1.29, "O4–H5": 1.02}, "bader_charge_e": -0.51, "bader_charges_e": {"O1": -0.81, "C2": 0.7, "H3": 0.08, "O4": -1.11, "H5": 0.63}, "work_function_eV": {"the_layer_alone": 5.59, "with_it": 5.63}, "wavenumbers_cm-1": "257i 122 211 263 309 357 467 537 848 1014 1243 1327 1437 2764 2973", "to_the_nearest_spectators_Å": ["H5–O(l) 1.56", "O1–F(l) 3.09"], "structure_Å": "O1 0.00 0.00 1.37; C2 1.64 0.46 2.05; H3 1.87 -0.54 2.42; O4 1.58 1.34 3.00; H5 1.48 2.28 2.63; Ru(s) 0.02 -1.47 -0.07; Ru(s) -1.28 0.85 -0.08; Ru(s) 1.45 0.82 0.03; O(l) 1.32 3.51 1.69; F(l) -2.15 1.64 2.87"}}, "notes": ["Some of the clean face's values are from a cell of another width."], "doubts": ["The barrier to getting through the layer from the gas has no estimate here, and may be what limits this step.", "Some of these results are doubtful; see the notes after them."], "notes_on_the_results": {"doubts": ["In rev-vdW-DF2 1 of 4 starts of HCOOH* didn't stay as they were. The lowest of those became HCOO* + H*, 0.42 eV below the given state, which may be short-lived."]}, "run_times": ["a search for a fragment's layers with the learned potential PET-MAD (212 atoms): 6,185 s on 16 vCPUs (AMD EPYC).", "anneals by molecular dynamics, and relaxations with a learned potential, and not DFT (128 atoms): 89 s on one shared H100.", "relaxations with a learned potential, and not DFT (128 atoms): 2 s on one shared H100.", "rev-vdW-DF2 relaxation of a slab in our DFT code, 4 runs (128 atoms): 179 to 399 s each on 16 vCPUs (AMD EPYC, Intel Xeon).", "a run of our DFT code that needed more memory, 2 runs (128 to 133 atoms): 363 to 945 s each on 16 vCPUs (AMD EPYC).", "rev-vdW-DF2 single point on a slab in our DFT code, with a search for lower electronic states, 2 runs (128 to 133 atoms): 447 to 847 s each on 32 vCPUs (AMD EPYC, Intel Xeon).", "a search for a fragment's poses with the learned potential PET-MAD (105 atoms): 618 s on 16 vCPUs (AMD EPYC).", "a search for a step's saddles with the learned potential PET-MAD, 2 runs (105 to 133 atoms): 1,487 to 1,589 s each on 16 vCPUs (AMD EPYC).", "a search for a fragment's poses among spectators with the learned potential PET-MAD (133 atoms): 617 s on 16 vCPUs (AMD EPYC).", "rev-vdW-DF2 search for a saddle and its ends in our DFT code, with the learned potential PET-MAD choosing the steps (133 atoms): 3,278 s on 16 vCPUs (AMD EPYC).", "rev-vdW-DF2 single point on a slab in our DFT code, with a search for lower electronic states, 2 runs (128 atoms): 69 to 893 s each on 16 vCPUs (AMD EPYC).", "r²SCAN+rVV10 single point on a slab in our DFT code, with a search for lower electronic states, 2 runs (128 to 133 atoms): 389 to 574 s each on 16 vCPUs (AMD EPYC, Intel Xeon).", "optB88-vdW single point on a slab in our DFT code, with a search for lower electronic states, 2 runs (128 to 133 atoms): 141 to 257 s each on 16 vCPUs (AMD EPYC, Intel Xeon).", "RPBE single point on a slab in our DFT code, with a search for lower electronic states, 2 runs (128 to 133 atoms): 119 to 379 s each on 16 vCPUs (AMD EPYC, Intel Xeon).", "rev-vdW-DF2 force constants of an adsorbate by finite differences in our DFT code (133 atoms): 2,016 s on 16 vCPUs (Intel Xeon)."]}